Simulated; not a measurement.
{"formula": "Na3Mg(CO3)2Cl", "space_group": "Fd-3", "property": "band gap under pressure", "method": {"name": "r²SCAN, from cells of slightly less and more volume with the shape and atoms relaxed, at 0 K", "program": "dft", "known_error": "In our tests of r²SCAN on nine mostly stiff crystals without moments, the gap's dE/d ln V was on average 1.0 eV from the measured one and its dE/dP 7 meV per GPa, though a soft crystal's error per GPa can be many times that."}, "notes": ["The remaining notes are on the crystal's structure and ground state.", "The gap in r²SCAN is typically 20 to 30% too narrow, by our tests."], "caution": "Some of these results are doubtful; see the notes after them.", "structure": {"origin_choice": 2, "cell": {"a": 14}, "sites": [["Na", "48f", 0.3981, 0.125, 0.125], ["Mg", "16c", 0, 0, 0], ["C", "32e", 0.2169, 0.2169, 0.2169], ["O", "96g", 0.014, 0.1046, 0.2711], ["Cl", "16d", 0.5, 0.5, 0.5]], "relaxed_in": "r²SCAN", "starting_structure": "a measured one from the Crystallography Open Database"}, "values": {"gap_slope_with_pressure_meV_per_GPa": null, "gap_slope_with_log_volume_eV": null, "least_direct_gap_slope_with_log_volume_eV": null, "hydrostatic_bulk_modulus_GPa": 54.2}, "ground_state": {"method": "r²SCAN", "program": "dft", "energy_above_hull_meV_per_atom": 0, "band_gap_eV": 4.89, "magnetic_order": "none"}, "notes_on_the_results": {"notes": ["With 2% less and more volume (steps of 0.02 in ln V), and the shape and atoms relaxed, the pressure changes by +1.14 and −1.03 GPa, which is a bulk modulus of 54.2 GPa.", "The r²SCAN gap changes by −3 meV when squeezed and by −30 meV when stretched. Those make no single slope. The squeezed side alone gives a dE/d ln V of 0.14 eV and the stretched side −1.49, and neither counts as a result.", "The least direct gap changes by −3 meV when squeezed and by −30 meV when stretched. Those make no single slope. The squeezed side alone gives a dE/d ln V of 0.15 eV and the stretched side −1.50, and neither counts as a result."]}, "run_times": {"this_property": ["r²SCAN relaxation in a fixed cell, 3 runs (52 atoms, 4×4×4 k-mesh): from 15 s (2 steps) to 25 s (4 steps) on 16 vCPUs (AMD EPYC), summing to 61 s.", "r²SCAN single point with band energies, 3 runs (52 atoms, 16 k-points, bands at 13 k-points): 9 to 12 s each on 16 vCPUs (AMD EPYC), summing to 32 s.", "Together these used 25 vCPU-minutes."]}}